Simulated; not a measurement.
{"formula": "MoPd3Cu2", "space_group": "P4/mmm", "property": "Bader charges", "method": {"name": "r²SCAN, with Bader's analysis of the density", "program": "our DFT code", "known_error": "In our tests on over 100 crystals, our DFT code's and VASP's mean charges of an element differed by 0.01 e in the median, and by about 0.3 e at most, in perchlorates, where our DFT code's match a calculation with all the electrons."}, "notes": ["Sites are numbered by element in the order of the structure's list, and are given only where an element's atoms differ by 0.05 e or more.", "A Bader charge is not an oxidation state: in a salt it's usually smaller, and in an alloy it also counts how the atoms share the space.", "Our own script averages the atoms' charges, and gives any maximum of the density on a bond between two like atoms of a non-metal or metalloid to those atoms.", "Electrons between the atoms, as in an electride, count as an atom's unless the density has a maximum there."], "structure": {"cell": {"a": 2.761, "c": 10.872}, "sites": [["Mo", "1a", 0, 0, 0], ["Pd", "1d", 0.5, 0.5, 0.5], ["Pd", "2h", 0.5, 0.5, 0.178], ["Cu", "2g", 0, 0, 0.3421]], "relaxed_in": "r²SCAN", "starting_structure": "a calculated one from the Alexandria database"}, "values": {"mean_charges_e": {"Mo": 0.73, "Pd": -0.38, "Cu": 0.21}, "charges_of_unlike_sites_e": {"Pd1": -0.26, "Pd2": -0.45}, "mean_basin_volumes_Å3": {"Mo": 13.8, "Pd": 15.6, "Cu": 11.2}}, "ground_state": {"method": "r²SCAN", "program": "our DFT code", "energy_above_hull_meV_per_atom": 21, "magnetic_order": "none"}, "run_times": {"this_property": ["Our DFT code, r²SCAN single point with Bader charges (6 atoms, 1,014 k-points): 15 s on 4 vCPUs (AMD EPYC)."]}}